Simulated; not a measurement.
{"formula": "Ti2Te", "space_group": "I4/mmm", "property": "orbital make-up of the electronic states", "method": {"name": "r²SCAN, with Löwdin's projections of the states", "program": "our DFT code", "known_error": "In our tests on 61 crystals, our DFT code and VASP agreed within 0.05 eV on a centre and 1 point on a share nine times in ten, but another choice of orbitals often changes a share by 10 to 60% of itself, and typically moves a centre by 0.1 eV, or by 0.3 for an early metal's d and 0.7 for a metal's p."}, "notes": ["Our DFT code projects the states on free atoms' orbitals, made orthogonal by Löwdin's method, and our own script averages over energy, so counts and shares are approximate.", "A shell's centre is the mean energy of the middle 80% of its filled states, over all its element's atoms, and its marks are the means around their 10% and 90% points. Its count includes its share of the bonds, so a formally empty shell has one too.", "Energies are from the Fermi level, and states are counted down to −17 eV. A shell may have gaps between its marks, so its centre is a mean and needn't be a level. Weight in a distant band can pull a mark far out, and the centre too.", "Densities of states are of both spins, and are converged to about 5%, except beside narrow peaks and in dips. Those at the Fermi level are averaged over about 0.1 eV, so beside a steep edge they take in its tail.", "The rest of the states lies in shells that aren't named, such as most elements' outer s, or in no orbital, as between the atoms. Most metals' empty p shells aren't projected on, so their neighbours' counts and shares take in part of that weight.", "These states are calculated without spin–orbit coupling, which would split Te 5p."], "caution": "The crystal's structure or ground state is in some doubt; see the notes after the results.", "structure": {"cell": {"a": 3.535, "c": 8.757}, "sites": [["Ti", "4e", 0, 0, 0.3316], ["Te", "2a", 0, 0, 0]], "relaxed_in": "r²SCAN", "starting_structure": "a calculated one from the Open Quantum Materials Database"}, "values": {"filled_shells": {"Ti 3d": {"electrons_per_atom": 3.1, "centre_eV": -1.64, "lower_mark_eV": -5.1, "upper_mark_eV": -0.3}, "Te 5s": {"electrons_per_atom": 1.7, "centre_eV": -13.22, "lower_mark_eV": -14.1, "upper_mark_eV": -10.2}, "Te 5p": {"electrons_per_atom": 4.3, "centre_eV": -5.18, "lower_mark_eV": -6.9, "upper_mark_eV": -2.8}}, "states_at_the_fermi_level_per_eV_per_atom": 0.65, "mean_states_per_eV_per_atom_in_ranges_from_the_fermi_level": {"−1.5 to 0 eV": 0.92, "−0.3 to 0 eV": 0.59, "0 to 0.3 eV": 0.84, "0 to 1.5 eV": 1.18}, "shares_at_the_fermi_level_percent": {"Ti 3d": 90, "Te 5p": 3, "Te 5s": 1, "the rest": 6}, "states_at_the_fermi_level_per_eV_per_atom_of_its_element": {"Ti 3d": 0.88, "Te 5s": 0.011, "Te 5p": 0.057}}, "ground_state": {"method": "r²SCAN", "program": "our DFT code", "energy_above_hull_meV_per_atom": 139, "magnetic_order": "none"}, "notes_on_the_results": {"notes": ["Within 1.5 eV of the Fermi level the density of states, per eV and atom and averaged over about 0.1 eV, is highest (2.17) at −1.25 eV. It stays above half of that from −1.63 to −1.12 eV, which reaches beyond those 1.5 eV. Within 1.5 eV of the Fermi level it is lowest (0.16) at −0.90 eV.", "The remaining notes are on the crystal's structure and ground state.", "Another structure of this formula, one built by analogy with a form of Hf₂Te, in space group C2/m, lies 105 meV per atom below the crystal."]}, "run_times": {"this_property": ["Our DFT code, r²SCAN single point with density of states (3 atoms, 11×11×11 k-mesh, 20×20×20 k-mesh for the density of states): 19 s on 4 vCPUs (AMD EPYC)."]}}